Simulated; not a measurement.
{"formula": "PbMn3(BO3)4", "space_group": "R32", "property": "electric field gradients and quadrupole couplings", "method": {"name": "r²SCAN+U (U = 1.7 eV on Mn)", "program": "dft", "known_error": "In our tests on 74 crystals, none a known magnet or with a U, 83 quadrupole couplings lay typically 10% from the measured ones, but small ones can be far off, and in four salts with nearly degenerate d orbitals Fe's Mössbauer splittings were mostly 1.6 to 3 times too large."}, "notes": ["The gradients are for atoms at rest. Vzz is the tensor's principal value of largest size. A coupling is the size of eQVzz/h, for the isotope's tabulated quadrupole moment Q (Stone, IAEA, INDC(NDS)-0833, 2021). A site's number counts its element's sites in the structure's order.", "Spin–orbit coupling is left out, which can move the gradients at and beside Pb. In our tests it moved some heavy elements' by next to nothing, and Bi's in Bi₂Se₃ by over half.", "We haven't compared a gradient at Pb with measurement, so the known error doesn't cover it.", "The gradients are those of the magnetic state, whose order, uneven filling of the orbitals or slight distortion can give a site a gradient or an asymmetry that the structure's symmetry forbids. Where it makes a site's atoms differ, the largest is given. An NQR line leaves out the hyperfine field of that order, which would split it.", "The remaining notes are on the crystal's structure and ground state.", "r²SCAN+U can choose the wrong magnetic order, or give one to a crystal that really has none."], "caution": "Some of these results are doubtful; see the notes after them.", "values": {"sites": {"Pb": {"Vzz_1e21_V_per_m2": -8.9, "asymmetry": 0.0}, "Mn": {"Vzz_1e21_V_per_m2": -5.3, "asymmetry": 0.12, "isotope": "55Mn", "quadrupole_coupling_size_MHz": 42.3, "highest_NQR_line_MHz": 12.7}, "B1": {"Vzz_1e21_V_per_m2": 2.81, "asymmetry": 0.0, "Vzz_axis": "along c", "isotope": "11B", "quadrupole_coupling_size_MHz": 2.76, "highest_NQR_line_MHz": 1.38}, "B2": {"Vzz_1e21_V_per_m2": 2.61, "asymmetry": 0.13, "Vzz_axis": "at 87° to its shortest bond (to O)", "isotope": "11B", "quadrupole_coupling_size_MHz": 2.57, "highest_NQR_line_MHz": 1.29}, "O1": {"Vzz_1e21_V_per_m2": -7.59, "asymmetry": 0.29, "isotope": "17O", "quadrupole_coupling_size_MHz": 4.7, "highest_NQR_line_MHz": 1.39}, "O2": {"Vzz_1e21_V_per_m2": -8.62, "asymmetry": 0.03, "isotope": "17O", "quadrupole_coupling_size_MHz": 5.33, "highest_NQR_line_MHz": 1.6}, "O3": {"Vzz_1e21_V_per_m2": 7.64, "asymmetry": 0.98, "isotope": "17O", "quadrupole_coupling_size_MHz": 4.73, "highest_NQR_line_MHz": 1.26}}}, "structure": {"cell": {"a": 9.564, "c": 7.689}, "sites": [["Pb", "3a", 0, 0, 0], ["Mn", "9d", 0.5506, 0, 0], ["B", "3b", 0, 0, 0.5], ["B", "9e", 0.4442, 0, 0.5], ["O", "9e", 0.5906, 0, 0.5], ["O", "9e", 0.8558, 0, 0.5], ["O", "18f", 0.0268, 0.2177, 0.1983]], "relaxed_in": "r²SCAN+U (U = 1.7 eV on Mn)", "starting_structure": "a calculated one from the Alexandria database"}, "ground_state": {"method": "r²SCAN+U", "program": "dft", "energy_above_hull_meV_per_atom": 64, "magnetic_order": "ferromagnetic", "kind_of_order_is_decided_in_this_method": false}, "notes_on_the_results": {"notes": ["By Löwdin's projections, B1's p orbital along the axis of Vzz holds 0.50 electrons, and the two across it 0.63 each on average; B2's p orbital along the axis of Vzz holds 0.52 electrons, and the two across it 0.64 each on average. These counts move charge from anions to cations, so they compare only between sites with like neighbours, and to about 0.03 electron. In our tests an imbalance of under 0.2 electron followed the gradient poorly.", "At Pb, Mn, O1, O2 and O3, a coarser mesh of k-points may change the gradient by up to a quarter, or by 0.04 × 10²¹ V/m² where it is small.", "Where the asymmetry is near 1, Vzz's sign and axis say little.", "The remaining notes are on the crystal's structure and ground state.", "The magnetic order is undecided, since the lowest states are too close to rank with confidence.", "The electrons with a U may settle in several states, and this is the lowest that a search found in this cell.", "The crystal comes out as a metal with its U, which suits insulators: a U favours moments, and an order of charges or orbitals that would open a gap can be missed."]}, "run_times": {"this_property": ["r²SCAN+U single point with electric field gradients, 2 runs (20 atoms, spin-polarised): 62 s (8×8×8 k-mesh) and 2.3 min (11×11×11 k-mesh) on 16 vCPUs (Intel Xeon).", "r²SCAN+U single point (20 atoms, 8×8×8 k-mesh, spin-polarised): 89 s on 16 vCPUs (Intel Xeon).", "Together these used 78 vCPU-minutes."]}}